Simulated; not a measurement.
{"formula": "Li3Al3(PO4)3(OH)2F", "space_group": "P1", "property": "electric field gradients and quadrupole couplings", "method": {"name": "r²SCAN", "program": "dft", "known_error": "In our tests on 74 crystals, 83 quadrupole couplings of various elements lay typically 10% from the measured ones, and within 25% four times in five, though small ones can be far off."}, "notes": ["The gradients are for atoms at rest. Vzz is the tensor's principal value of largest size. A coupling is the size of eQVzz/h, for the isotope's tabulated quadrupole moment Q (Stone, IAEA, INDC(NDS)-0833, 2021). A site's number counts its element's sites in the structure's order.", "Our tests had no ²H. Where water or a CH₃, NH₃ or NH₄ group turns, a measured coupling is an average, and can be far smaller.", "The remaining notes are on the crystal's structure and ground state.", "The gap in r²SCAN is typically 20 to 30% too narrow, by our tests."], "caution": "Some of these results are doubtful; see the notes after them.", "structure": {"cell": {"a": 5.037, "b": 7.079, "c": 14.051, "alpha": 90.99, "beta": 93.4, "gamma": 106.62}, "sites": [["Li", "1a", 0, 0, 0], ["Li", "1a", 0.1846, 0.6678, 0.0516], ["Li", "1a", 0.3317, 0.318, 0.3325], ["Li", "1a", 0.5173, 1.0015, 0.3848], ["Li", "1a", 0.6625, 0.6642, 0.6696], ["Li", "1a", 0.8462, 0.3313, 0.7202], ["Al", "1a", 0.2585, 0.9908, 0.1935], ["Al", "1a", 0.2601, 0.9976, 0.6923], ["Al", "1a", 0.5948, 0.3297, 0.0256], ["Al", "1a", 0.5905, 0.3283, 0.5266], ["Al", "1a", 0.9236, 0.658, 0.3591], ["Al", "1a", 0.926, 0.6602, 0.8612], ["H", "1a", 0.0127, 0.4079, 0.9537], ["H", "1a", 0.343, 0.7377, 0.2851], ["H", "1a", 0.5034, 0.5797, 0.4332], ["H", "1a", 0.6771, 0.075, 0.6199], ["P", "1a", 0.1899, 0.6024, 0.568], ["P", "1a", 0.3228, 0.3837, 0.8183], ["P", "1a", 0.5266, 0.9379, 0.8983], ["P", "1a", 0.6582, 0.7181, 0.1498], ["P", "1a", 0.8595, 0.2684, 0.2318], ["P", "1a", 0.9889, 0.0505, 0.4852], ["O", "1a", 0.0335, 0.1233, 0.2443], ["O", "1a", 0.1511, 0.5296, 0.8052], ["O", "1a", 0.1694, 0.2091, 0.7506], ["O", "1a", 0.1851, 0.6589, 0.4633], ["O", "1a", 0.2268, 0.8229, 0.2978], ["O", "1a", 0.2295, 0.8435, 0.9307], ["O", "1a", 0.2867, 0.1432, 0.4547], ["O", "1a", 0.3278, 0.3234, 0.9228], ["O", "1a", 0.3435, 0.7789, 0.6347], ["O", "1a", 0.3602, 0.4556, 0.5823], ["O", "1a", 0.4846, 0.8631, 0.1368], ["O", "1a", 0.505, 0.5432, 0.0822], ["O", "1a", 0.5109, 0.998, 0.7955], ["O", "1a", 0.5624, 0.1722, 0.264], ["O", "1a", 0.56, 0.1604, 0.631], ["O", "1a", 0.6198, 0.4944, 0.4205], ["O", "1a", 0.6206, 0.4807, 0.7877], ["O", "1a", 0.6651, 0.6599, 0.2541], ["O", "1a", 0.6784, 0.1119, 0.9669], ["O", "1a", 0.7, 0.7927, 0.9114], ["O", "1a", 0.8196, 0.1982, 0.4718], ["O", "1a", 0.8372, 0.8764, 0.4169], ["O", "1a", 0.8434, 0.3297, 0.1293], ["O", "1a", 0.8953, 0.4932, 0.9648], ["O", "1a", 0.8922, 0.5123, 0.599], ["O", "1a", 0.9555, 0.8152, 0.1186], ["O", "1a", 0.9918, 0.9901, 0.5897], ["O", "1a", 1.0102, 0.441, 0.3013], ["F", "1a", 0.3044, 0.1527, 0.0862], ["F", "1a", 0.97, 0.8188, 0.7533]], "relaxed_in": "r²SCAN", "starting_structure": "a calculated one from the Materials Project"}, "values": {"sites": {"Li1": {"Vzz_1e21_V_per_m2": 0.098, "asymmetry": 0.79, "isotope": "7Li", "quadrupole_coupling_size_MHz": 0.094, "highest_NQR_line_MHz": 0.052}, "Li2": {"Vzz_1e21_V_per_m2": 0.119, "asymmetry": 0.73, "isotope": "7Li", "quadrupole_coupling_size_MHz": 0.115, "highest_NQR_line_MHz": 0.062}, "Li3": {"Vzz_1e21_V_per_m2": 0.126, "asymmetry": 0.76, "isotope": "7Li", "quadrupole_coupling_size_MHz": 0.122, "highest_NQR_line_MHz": 0.067}, "Li4": {"Vzz_1e21_V_per_m2": 0.107, "asymmetry": 0.81, "isotope": "7Li", "quadrupole_coupling_size_MHz": 0.104, "highest_NQR_line_MHz": 0.057}, "Li5": {"Vzz_1e21_V_per_m2": 0.096, "asymmetry": 0.75, "isotope": "7Li", "quadrupole_coupling_size_MHz": 0.093, "highest_NQR_line_MHz": 0.05}, "Li6": {"Vzz_1e21_V_per_m2": 0.126, "asymmetry": 0.68, "isotope": "7Li", "quadrupole_coupling_size_MHz": 0.122, "highest_NQR_line_MHz": 0.065}, "Al1": {"Vzz_1e21_V_per_m2": -1.09, "asymmetry": 0.67, "Vzz_axis": "towards a neighbouring O", "isotope": "27Al", "quadrupole_coupling_size_MHz": 3.85, "highest_NQR_line_MHz": 1.07}, "Al2": {"Vzz_1e21_V_per_m2": -0.75, "asymmetry": 0.97, "Vzz_axis": "at 54° to its shortest bond (to O)", "isotope": "27Al", "quadrupole_coupling_size_MHz": 2.66, "highest_NQR_line_MHz": 0.708}, "Al3": {"Vzz_1e21_V_per_m2": -0.75, "asymmetry": 0.94, "Vzz_axis": "at 56° to its shortest bond (to O)", "isotope": "27Al", "quadrupole_coupling_size_MHz": 2.65, "highest_NQR_line_MHz": 0.707}, "Al4": {"Vzz_1e21_V_per_m2": -0.96, "asymmetry": 0.79, "Vzz_axis": "at 67° to its shortest bond (to O)", "isotope": "27Al", "quadrupole_coupling_size_MHz": 3.42, "highest_NQR_line_MHz": 0.936}, "Al5": {"Vzz_1e21_V_per_m2": -0.93, "asymmetry": 0.94, "Vzz_axis": "towards a neighbouring O", "isotope": "27Al", "quadrupole_coupling_size_MHz": 3.31, "highest_NQR_line_MHz": 0.883}, "Al6": {"Vzz_1e21_V_per_m2": -1.04, "asymmetry": 0.49, "Vzz_axis": "at 13° to its shortest bond (to O)", "isotope": "27Al", "quadrupole_coupling_size_MHz": 3.68, "highest_NQR_line_MHz": 1.06}, "H1": {"Vzz_1e21_V_per_m2": 3.66, "asymmetry": 0.07, "isotope": "2H", "quadrupole_coupling_size_MHz": 0.253, "highest_NQR_line_MHz": 0.194}, "H2": {"Vzz_1e21_V_per_m2": 3.68, "asymmetry": 0.08, "isotope": "2H", "quadrupole_coupling_size_MHz": 0.254, "highest_NQR_line_MHz": 0.195}, "H3": {"Vzz_1e21_V_per_m2": 3.65, "asymmetry": 0.08, "isotope": "2H", "quadrupole_coupling_size_MHz": 0.252, "highest_NQR_line_MHz": 0.194}, "H4": {"Vzz_1e21_V_per_m2": 3.67, "asymmetry": 0.07, "isotope": "2H", "quadrupole_coupling_size_MHz": 0.254, "highest_NQR_line_MHz": 0.195}, "P1": {"Vzz_1e21_V_per_m2": -0.79, "asymmetry": 0.36}, "P2": {"Vzz_1e21_V_per_m2": -0.82, "asymmetry": 0.32}, "P3": {"Vzz_1e21_V_per_m2": -1.4, "asymmetry": 0.3}, "P4": {"Vzz_1e21_V_per_m2": -0.99, "asymmetry": 0.22}, "P5": {"Vzz_1e21_V_per_m2": -1.51, "asymmetry": 0.32}, "P6": {"Vzz_1e21_V_per_m2": -0.71, "asymmetry": 0.36}, "O1": {"Vzz_1e21_V_per_m2": 10.3, "asymmetry": 0.03, "isotope": "17O", "quadrupole_coupling_size_MHz": 6.4, "highest_NQR_line_MHz": 1.92}, "O2": {"Vzz_1e21_V_per_m2": 10.2, "asymmetry": 0.04, "isotope": "17O", "quadrupole_coupling_size_MHz": 6.29, "highest_NQR_line_MHz": 1.88}, "O3": {"Vzz_1e21_V_per_m2": 9.97, "asymmetry": 0.34, "isotope": "17O", "quadrupole_coupling_size_MHz": 6.17, "highest_NQR_line_MHz": 1.81}, "O4": {"Vzz_1e21_V_per_m2": 9.54, "asymmetry": 0.27, "isotope": "17O", "quadrupole_coupling_size_MHz": 5.9, "highest_NQR_line_MHz": 1.75}, "O5": {"Vzz_1e21_V_per_m2": 10.8, "asymmetry": 0.68, "isotope": "17O", "quadrupole_coupling_size_MHz": 6.67, "highest_NQR_line_MHz": 1.86}, "O6": {"Vzz_1e21_V_per_m2": 9.26, "asymmetry": 0.26, "isotope": "17O", "quadrupole_coupling_size_MHz": 5.73, "highest_NQR_line_MHz": 1.7}, "O7": {"Vzz_1e21_V_per_m2": 9.28, "asymmetry": 0.24, "isotope": "17O", "quadrupole_coupling_size_MHz": 5.75, "highest_NQR_line_MHz": 1.7}, "O8": {"Vzz_1e21_V_per_m2": 9.85, "asymmetry": 0.28, "isotope": "17O", "quadrupole_coupling_size_MHz": 6.1, "highest_NQR_line_MHz": 1.8}, "O9": {"Vzz_1e21_V_per_m2": 9.66, "asymmetry": 0.37, "isotope": "17O", "quadrupole_coupling_size_MHz": 5.98, "highest_NQR_line_MHz": 1.75}, "O10": {"Vzz_1e21_V_per_m2": 10.0, "asymmetry": 0.03, "isotope": "17O", "quadrupole_coupling_size_MHz": 6.21, "highest_NQR_line_MHz": 1.86}, "O11": {"Vzz_1e21_V_per_m2": 10.1, "asymmetry": 0.03, "isotope": "17O", "quadrupole_coupling_size_MHz": 6.26, "highest_NQR_line_MHz": 1.88}, "O12": {"Vzz_1e21_V_per_m2": 9.89, "asymmetry": 0.33, "isotope": "17O", "quadrupole_coupling_size_MHz": 6.12, "highest_NQR_line_MHz": 1.8}, "O13": {"Vzz_1e21_V_per_m2": 9.93, "asymmetry": 0.17, "isotope": "17O", "quadrupole_coupling_size_MHz": 6.15, "highest_NQR_line_MHz": 1.83}, "O14": {"Vzz_1e21_V_per_m2": 9.32, "asymmetry": 0.25, "isotope": "17O", "quadrupole_coupling_size_MHz": 5.77, "highest_NQR_line_MHz": 1.71}, "O15": {"Vzz_1e21_V_per_m2": 10.8, "asymmetry": 0.68, "isotope": "17O", "quadrupole_coupling_size_MHz": 6.69, "highest_NQR_line_MHz": 1.87}, "O16": {"Vzz_1e21_V_per_m2": 10.6, "asymmetry": 0.7, "isotope": "17O", "quadrupole_coupling_size_MHz": 6.59, "highest_NQR_line_MHz": 1.83}, "O17": {"Vzz_1e21_V_per_m2": 9.61, "asymmetry": 0.2, "isotope": "17O", "quadrupole_coupling_size_MHz": 5.95, "highest_NQR_line_MHz": 1.77}, "O18": {"Vzz_1e21_V_per_m2": 9.66, "asymmetry": 0.26, "isotope": "17O", "quadrupole_coupling_size_MHz": 5.98, "highest_NQR_line_MHz": 1.77}, "O19": {"Vzz_1e21_V_per_m2": 9.77, "asymmetry": 0.36, "isotope": "17O", "quadrupole_coupling_size_MHz": 6.05, "highest_NQR_line_MHz": 1.77}, "O20": {"Vzz_1e21_V_per_m2": 10.3, "asymmetry": 0.03, "isotope": "17O", "quadrupole_coupling_size_MHz": 6.38, "highest_NQR_line_MHz": 1.91}, "O21": {"Vzz_1e21_V_per_m2": 10.2, "asymmetry": 0.04, "isotope": "17O", "quadrupole_coupling_size_MHz": 6.3, "highest_NQR_line_MHz": 1.89}, "O22": {"Vzz_1e21_V_per_m2": 9.7, "asymmetry": 0.36, "isotope": "17O", "quadrupole_coupling_size_MHz": 6.01, "highest_NQR_line_MHz": 1.76}, "O23": {"Vzz_1e21_V_per_m2": 9.98, "asymmetry": 0.16, "isotope": "17O", "quadrupole_coupling_size_MHz": 6.18, "highest_NQR_line_MHz": 1.84}, "O24": {"Vzz_1e21_V_per_m2": 10.8, "asymmetry": 0.67, "isotope": "17O", "quadrupole_coupling_size_MHz": 6.71, "highest_NQR_line_MHz": 1.87}, "O25": {"Vzz_1e21_V_per_m2": 9.12, "asymmetry": 0.25, "isotope": "17O", "quadrupole_coupling_size_MHz": 5.64, "highest_NQR_line_MHz": 1.67}, "O26": {"Vzz_1e21_V_per_m2": 9.5, "asymmetry": 0.2, "isotope": "17O", "quadrupole_coupling_size_MHz": 5.88, "highest_NQR_line_MHz": 1.75}, "O27": {"Vzz_1e21_V_per_m2": 9.85, "asymmetry": 0.27, "isotope": "17O", "quadrupole_coupling_size_MHz": 6.1, "highest_NQR_line_MHz": 1.8}, "O28": {"Vzz_1e21_V_per_m2": 9.74, "asymmetry": 0.36, "isotope": "17O", "quadrupole_coupling_size_MHz": 6.03, "highest_NQR_line_MHz": 1.76}, "F1": {"Vzz_1e21_V_per_m2": 9.27, "asymmetry": 0.61}, "F2": {"Vzz_1e21_V_per_m2": 9.32, "asymmetry": 0.62}}}, "ground_state": {"method": "r²SCAN", "program": "dft", "energy_above_hull_meV_per_atom": 1, "magnetic_order": "none"}, "notes_on_the_results": {"notes": ["By Löwdin's projections, Al1's p orbital along the axis of Vzz holds 0.42 electrons, and the two across it 0.41 each on average; Al4's p orbital along the axis of Vzz holds 0.41 electrons, and the two across it 0.42 each on average; Al6's p orbital along the axis of Vzz holds 0.42 electrons, and the two across it 0.41 each on average. These counts move charge from anions to cations, so they compare only between sites with like neighbours, and to about 0.03 electron. In our tests an imbalance of under 0.2 electron followed the gradient poorly.", "Where the asymmetry is near 1, Vzz's sign and axis say little.", "The remaining notes are on the crystal's structure and ground state.", "The crystal's relaxation moved far from the starting structure."]}, "run_times": {"this_property": ["r²SCAN single point with electric field gradients (52 atoms, 96 k-points): 41 s on 16 vCPUs (Intel Xeon).", "r²SCAN single point (52 atoms, 96 k-points): 2.8 min on 16 vCPUs (Intel Xeon).", "Together these used 55 vCPU-minutes."]}}